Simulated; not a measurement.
{"formula": "In7AlAs8", "space_group": "F-43m", "property": "point defect", "of": {"defect": "In on Al's site"}, "method": {"name": "r²SCAN+rVV10 supercell at one k-point, searched from several starting structures in PBEsol, corrected for its size, and set against HSE06's band edges", "program": "VASP 6.6.1, with our DFT code for the band edges and the permittivity, and pydefect 0.10.1 for the correction", "known_error": "This sort of defect wasn't checked systematically, but donors' levels deeper than 0.1 eV were 0.4 eV from measured ones on average, and anion vacancies' 0.6 eV; formation energies were 0.5 eV off for Schottky and Frenkel pairs, nearly all in halides, and a like calculation of neutral oxygen vacancies was 0.8 eV off."}, "notes": ["An electron that might trap itself beside it wasn't sought. Only the nearest neighbours are listed, so longer bonds may be left out."], "caution": "Some of these results are doubtful; see the notes after them.", "structure": {"cell": {"a": 12.055}, "sites": [["In", "4a", 0, 0, 0], ["In", "24g", 0.0007, 0.25, 0.25], ["Al", "4b", 0.5, 0.5, 0.5], ["As", "16e", 0.3804, 0.3804, 0.3804], ["As", "16e", 0.875, 0.875, 0.875]], "relaxed_in": "r²SCAN+rVV10", "starting_structure": "an ordered model of a disordered alloy, made by putting other elements into a structure from the Materials Project or the Crystallography Open Database and relaxing it with the learned potential PET-OMat"}, "values": {"host_band_gap_eV": 0.69, "stable_charges": [0], "transition_levels": [], "formation_energy_with_fermi_level_at_valence_band_top_eV": {"0": -0.17}, "formation_energy_with_fermi_level_in_mid_gap_eV": -0.17, "growth_for_these_energies": {"favours_the_defect": "most", "chemical_potentials_from_elements_at_0_K_eV": {"In": 0.0, "Al": -0.5}, "in_equilibrium_with": ["the phases into which the crystal would decompose, in its place", "solid InAs from the Materials Project"]}}, "ground_state": {"method": "r²SCAN+rVV10", "program": "our DFT code", "energy_above_hull_meV_per_atom": 8, "magnetic_order": "none"}, "notes_on_the_results": {"notes": ["Its formation energy is below zero at every Fermi level, so either the crystal takes up this defect in bulk, or a competing phase that would limit it isn't listed.", "Charges from +2 to −2 were calculated, in a supercell of 64 atoms whose images lie 12.1 Å apart. There, at one mean-value k-point, away from Γ, VASP relaxed twelve defect structures with PBEsol, and then, with r²SCAN+rVV10, the best at each charge that the defect held. A relaxation stops, often at its first step in the second functional, once it is predicted to gain under 4 meV more in the first or 8 meV in the second, and that gain is counted. One that runs out of steps may have up to 50 meV left. The size correction (after Kumagai and Oba) uses a static permittivity of 13.7, from our DFT code's perturbation theory with r²SCAN. That functional gives this crystal a direct gap of only 0.43 eV, so the permittivity is a rough one, from a coarse k-mesh that avoids the points of high symmetry.", "Aligned by the mean electrostatic potential, HSE06's valence-band top lies 0.15 eV below r²SCAN+rVV10's, and its conduction-band bottom 0.14 eV above r²SCAN+rVV10's, whose gap is 0.40 eV with the supercell's settings. Unless it is said below, a deep level stays put while those edges move, so its depth changes by that edge's shift.", "The defect is neutral at every Fermi level, with no level in the gap.", "At a charge of 0, it has 4 As at 2.65 Å, where Al had 4 As at 2.50 Å.", "These energies put the crystal 8 meV per atom above its competing phases of other formulas, which is within the functional's error, so it is taken as level with them, which narrows the chemical potentials' range or fixes them.", "The remaining notes are on the crystal's structure and ground state.", "In r²SCAN+rVV10, a gap as narrow as this crystal's is often half the real one, or less."]}, "run_times": {"this_property": ["Our DFT code, r²SCAN single point, 2 runs (16 atoms): 6 s (3×3×3 k-mesh) and 12 s (5×5×5 k-mesh) on 4 vCPUs (AMD EPYC).", "Our DFT code, r²SCAN single point with band energies (16 atoms, 4×4×4 k-mesh, bands at 32 k-points): 15 s on 16 vCPUs (AMD EPYC).", "Our DFT code, r²SCAN single point with band energies, 2 runs (16 atoms, 4×4×4 k-mesh): 10 s (bands at 2 k-points) and 15 s (bands at 4 k-points) on 4 vCPUs (AMD EPYC).", "Our DFT code, HSE06 single point (16 atoms, 4×4×4 k-mesh): 91 s on 16 vCPUs (AMD EPYC).", "Our DFT code, r²SCAN DFPT permittivity and Born charges with their ground state (16 atoms, 3×3×3 k-mesh): 1.9 min on 16 vCPUs (AMD EPYC).", "Our DFT code, r²SCAN DFPT Γ-point phonons with their ground state (16 atoms, 3×3×3 k-mesh): 11 min on 16 vCPUs (AMD EPYC).", "pydefect, finite-size charge corrections, 11 runs: 3 s each on 4 vCPUs, summing to 33 s.", "Its runs, timed or not, include those on the perfect crystal, and any on an element, but not those behind its hull of competing phases."]}}